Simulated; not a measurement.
{"formula": "SrSn5Se6", "space_group": "C2/m", "property": "band gap under pressure", "method": {"name": "r²SCAN+rVV10, from cells of slightly less and more volume with the shape and atoms relaxed, at 0 K", "program": "dft", "known_error": "In our tests of r²SCAN on nine mostly stiff crystals without moments, the gap's dE/d ln V was on average 1.0 eV from the measured one and its dE/dP 7 meV per GPa, though a soft crystal's error per GPa can be many times that."}, "notes": ["The slopes leave out spin–orbit coupling, which can change them."], "caution": "The crystal's structure or ground state is in some doubt; see the notes after the results.", "structure": {"cell": {"a": 7.409, "b": 12.823, "c": 7.404, "beta": 109.45}, "sites": [["Sr", "2a", 0, 0, 0], ["Sn", "2d", 0, 0.5, 0.5], ["Sn", "4g", 0, 0.3336, 0], ["Sn", "4h", 0, 0.1654, 0.5], ["Se", "4i", 0.2559, 0, 0.7498], ["Se", "8j", 0.2463, 0.3305, 0.7471]], "relaxed_in": "r²SCAN+rVV10", "starting_structure": "a calculated one from the Alexandria database"}, "values": {"gap_slope_with_pressure_meV_per_GPa": -62.5, "gap_slope_with_log_volume_eV": 3.33, "least_direct_gap_slope_with_log_volume_eV": 3.33, "hydrostatic_bulk_modulus_GPa": 53.3}, "ground_state": {"method": "r²SCAN+rVV10", "program": "dft", "energy_above_hull_meV_per_atom": 57, "band_gap_eV": 0.21, "band_gap_with_spin_orbit_eV": 0.16, "magnetic_order": "none"}, "notes_on_the_results": {"notes": ["With 1% less and more volume (steps of 0.01 in ln V), and the shape and atoms relaxed, the pressure changes by +0.54 and −0.52 GPa, which is a bulk modulus of 53.3 GPa. Each 1% of volume changes a by 0.34%, b by 0.33% and c by 0.33%, and the angles too.", "The r²SCAN+rVV10 gap changes by −34 meV when squeezed and by +33 meV when stretched, so dE/d ln V is 3.33 eV and dE/dP is −62.5 meV per GPa.", "The gap stays direct, so the least direct gap has nearly the same slope.", "The remaining notes are on the crystal's structure and ground state.", "In r²SCAN+rVV10, a gap as narrow as this crystal's is often half the real one, or less."]}, "run_times": {"this_property": ["r²SCAN+rVV10 relaxation in a fixed cell, 7 runs (12 atoms, 5×5×5 k-mesh): from 9 s (1 step) to 32 s (4 steps) on 16 vCPUs (AMD EPYC), summing to 2.2 min.", "r²SCAN+rVV10 single point with band energies, 3 runs (12 atoms, 80 k-points): from 14 s to 18 s (both of those: bands at 129 k-points) on 16 vCPUs (AMD EPYC), summing to 47 s.", "Together these used 47 vCPU-minutes."]}}